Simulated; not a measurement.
{"formula": "Rh2IrAu", "space_group": "P4/mmm", "property": "band gap", "method": {"name": "HSE06, without phonons or spin–orbit coupling", "program": "dft", "known_error": "In our tests HSE06 closed several narrow gaps, of up to 0.3 eV, and an optical one of 0.75 eV. A zero can also be false where the real crystal has a lower symmetry."}, "structure": {"cell": {"a": 2.747, "c": 7.828}, "sites": [["Rh", "2g", 0, 0, 0.2319], ["Ir", "1c", 0.5, 0.5, 0], ["Au", "1d", 0.5, 0.5, 0.5]], "relaxed_in": "r²SCAN", "starting_structure": "a calculated one from the Alexandria database"}, "values": {"band_gap_eV": 0.0, "band_gap_with_spin_orbit_eV": null}, "ground_state": {"method": "r²SCAN", "program": "dft", "energy_above_hull_meV_per_atom": 72, "band_gap_eV": 0.0, "band_gap_with_spin_orbit_eV": 0.0, "magnetic_order": "none"}, "notes_on_the_results": {"notes": ["HSE06 with spin–orbit coupling wasn't run, since so plain a metal would have no gap with it either."]}, "run_times": {"this_property": ["HSE06 single point with band energies (4 atoms, 288 k-points, bands at 10 k-points): 15 s on 16 vCPUs (AMD EPYC)."]}}